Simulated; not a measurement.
{"step": "Si2H6* → 2 SiH3*", "covered_by": "Si*, 14 in the cell, or 13.4 a nm²", "face": "δ-Ni₂Si(100)", "about": "Part of a network of reactions for the thermal atomic layer deposition of Ni2Si on itself. The slab was cut from the crystal at rev-vdW-DF2's lattice (a = 5.016, b = 3.715, c = 7.040 Å), and is 6.9 Å thick, with its lowest 44% of atoms held and Ni outermost. In rev-vdW-DF2 it had the lowest surface energy, by only 1 to 3%, of 57 endings of 9 low-index faces that aren't polar, each in its smallest cell, at chemical potentials midway between those of the film's equilibria with its two neighbouring solids. In rev-vdW-DF2's tests of this slab with Cl, CO and an adatom, a finer k-mesh than the energies' moved an energy of adsorption by up to 0.007 eV (0.5%), a wider cell (where the site was the same) by 0.009 eV (0.7%), and more held layers by 0.07 eV (5.0%), where the percentages are of those energies' mean size. The film is taken to be this form of the crystal, though it may grow in another, or be amorphous.", "method": "Plane-wave PAW DFT in our DFT code. rev-vdW-DF2 made the structures and vibrations, from starts that learned potentials proposed, and r²SCAN+rVV10, optB88-vdW and RPBE are single points on those structures. optB88-vdW is close kin to rev-vdW-DF2, so their agreement shows little. RPBE has no dispersion, so it binds large fragments too weakly, to the slab and to each other. A star marks what is adsorbed. Energies are electronic, with no zero-point energy unless they say so. PET-MAD ran with D3 dispersion. The slab is Ni48Si24, with its lowest 32 atoms held, in a cell of 1.05 nm² by 25 Å, with a dipole correction. Its k-mesh is 2×2 shifted for structures and 3×3 for energies, which are extrapolated from a Gaussian smearing of 0.2 eV. Each energy had a search for lower electronic states. rev-vdW-DF2's also tested for a magnet, and the other methods have spin only where it found one. In a bond or a structure the slab's atoms are marked (s) and the layer's (l), and z is from the slab's highest atom under the layer alone. Atoms count as bonded within 1.22 times the sum of their covalent radii plus 0.1 Å, and hollows of different stacking aren't told apart. Wavenumbers are with the slab held still, so by the reduced mass the stretch of a bond to one of its atoms is too low, by up to about half where that atom is much the lighter. The layer is held still too, so the stretch of a heavy atom's bond to one of its light atoms can be several times too low. The layer serves as the surface. Its atoms stay near their places in the lowest arrangement found in which all touch the slab, and none of the slab's moves by over about 1.8 Å. Each energy is taken against that layer alone. Whatever the equation names is added to the whole layer. Whether such a layer would form, or last at a process's temperature, isn't tested here. Each reactant and product is at its lowest found, in a cell of its own with the whole layer. But Si2H6* was sought by landing the free molecule, so a lower form may lie behind a barrier. A path may pass through such a form, and the values still count from the given one.", "the_layer_alone_in_rev-vdW-DF2": {"copies_by_their_bonds": {"Si to 2 Ni": 4, "Si to 3 Ni and 2 Si": 4, "Si to 2 Ni and 1 Si": 2, "Si to 3 Ni and 1 Si": 2, "Si to 1 Ni": 2}, "contacts_of_bonding_length_between_copies": {"Si–Si": 18}}, "search": "The learned potential PET-MAD began 18 scans and 40 guesses with the bonds half made, and refined the lowest. DFT tried 2 of its lowest paths, and a lower one may exist. Moves between sites are taken to be faster than the step.", "known_errors": ["Against 15 barriers of small molecules on Ru, Rh, Ir and NiAl, derived from measurements (three are those of functionals that match molecular beams, one of them RPBE), the mean absolute error was 0.41 eV (46% of the mean size) in rev-vdW-DF2, 0.50 (55%) in r²SCAN+rVV10, 0.35 (39%) in optB88-vdW and 0.16 (18%) in RPBE. On average rev-vdW-DF2 put the 7 from the gas 0.56 eV (77%) too low, the 5 splittings on the surface 0.29 eV (31%) too low and the 3 recombinations 0.28 eV (22%) too high. In rev-vdW-DF2, 29 differences between them of over 0.2 eV (0.87 on average) were 58% off, and 86% had the right sign. So rev-vdW-DF2 missed our pass mark (0.2 eV and 25%, with differences under 50% off and 85% right in sign). RPBE met it. Trends between faces are barely tested. No measured case had a halogen, a precursor or a large ligand, or was on Mo or a silicide.", "That check is of clean faces. Among spectators only two values were checked, water's binding among O on Ru and CO's barrier to burning among O on Rh (with 0.44 of a layer, against the measured 0.5), and the mean absolute error was 0.18 eV (20% of the mean size) in rev-vdW-DF2, 0.33 (37%) in r²SCAN+rVV10, 0.18 (21%) in optB88-vdW and 0.27 (30%) in RPBE. These are too few for a pass.", "A lower arrangement may exist. A fragment that is no step's reactant has seldom had such a start.", "Of 161 random states and tops on covered faces, a search twice as long from another seed found one lower by over 0.1 eV for 29 (18%), by 1.12 eV at most, and only a higher one for 25. It found one for 1 of the 2 that had none.", "In 14 random cases with no spin in the narrower cells, VASP's r²SCAN+rVV10 gave the saddles' heights over their two ends within 0.008 eV of this program's on average (1.0% of their mean size), and 0.04 eV at worst."], "outcome": "The top is a saddle that was converged on DFT's forces, with a negative curvature along its mode. DFT relaxations from its two sides gave the structures before and after it. Those could stop at 0.05 eV/Å, so either may be a shelf and no true minimum.", "top_above_the_reactants_eV": {"covered": {"rev-vdW-DF2": 1.26, "r²SCAN+rVV10": 1.26, "optB88-vdW": 1.31, "RPBE": 1.19, "range": "0.12 eV, 10% of their mean size (0.05 eV without RPBE)"}, "clean": {"r²SCAN+rVV10": 0.95, "optB88-vdW": 0.67, "RPBE": 0.83}}, "top_above_the_free_molecule_eV": {"covered": {"rev-vdW-DF2": 0.81, "r²SCAN+rVV10": 0.82, "optB88-vdW": 0.78, "RPBE": 1.44, "range": "0.66 eV, 69% of their mean size (0.04 eV without RPBE)", "signs": "agree"}, "clean": {"r²SCAN+rVV10": -2.49, "optB88-vdW": -2.04, "RPBE": -1.23}}, "top_above_the_products_eV": {"covered": {"rev-vdW-DF2": 2.72, "r²SCAN+rVV10": 3.26, "optB88-vdW": 2.64, "RPBE": 2.7, "range": "0.62 eV, 22% of their mean size (0.62 eV without RPBE)"}, "clean": {"r²SCAN+rVV10": 2.02, "optB88-vdW": 1.37, "RPBE": 1.49}}, "reaction_energy_eV": {"covered": {"rev-vdW-DF2": -1.46, "r²SCAN+rVV10": -2.0, "optB88-vdW": -1.33, "RPBE": -1.51, "range": "0.67 eV, 43% of their mean size (0.67 eV without RPBE)", "signs": "agree"}, "clean": {"rev-vdW-DF2": -0.85, "r²SCAN+rVV10": -1.06, "optB88-vdW": -0.7, "RPBE": -0.66}}, "rise_of_the_top_from_the_clean_face_eV": {"r²SCAN+rVV10": 3.32, "optB88-vdW": 2.82, "RPBE": 2.67, "signs": "agree"}, "rates": {"about": "By transition-state theory, at kT/h over the highest in free energy of the top and the two sides, with no tunnelling, diffusion or count of equivalent paths. Where two fragments meet, a constant is per site, and is to be multiplied by both coverages. The adsorbate's atoms vibrate harmonically on a rigid slab, with imaginary modes and those under 50 cm⁻¹ raised to that, which understates the entropy of what is loosely bound. They leave out the layer's own vibrations and the entropy of its arrangements.", "°C": [200, 300, 400], "forward": {"rev-vdW-DF2_zero_point_change_to_the_top_eV": -0.03, "rev-vdW-DF2_prefactor_over_the_top_at_300_°C_per_s": "1.0e+12", "log10_rate_constant_per_s": {"rev-vdW-DF2": [-1.1, 1.2, 2.8], "r²SCAN+rVV10": [-1.1, 1.2, 2.8], "optB88-vdW": [-1.6, 0.8, 2.5], "RPBE": [-0.3, 1.8, 3.4], "range": [1.3, 1.0, 0.9], "range_without_RPBE": [0.5, 0.4, 0.3]}}, "backward": {"rev-vdW-DF2_zero_point_change_to_the_top_eV": -0.04, "rev-vdW-DF2_prefactor_over_the_top_at_300_°C_per_s": "4.6e+12", "log10_rate_constant_per_s": {"rev-vdW-DF2": [-16.0, -10.9, -7.4], "r²SCAN+rVV10": [-21.7, -15.7, -11.5], "optB88-vdW": [-15.1, -10.3, -6.8], "RPBE": [-15.7, -10.7, -7.2], "range": [6.6, 5.4, 4.7], "range_without_RPBE": [6.6, 5.4, 4.7]}}, "from_the_gas": {"about": "Of an ideal gas that is trapped at every collision, and then either leaves or takes this step, on 15 sites a nm².", "collisions_per_site_and_s_at_10_Pa": [10000.0, 9300.0, 8600.0], "log10_chance_per_collision": {"rev-vdW-DF2": [-11.9, -10.2, -9.1], "r²SCAN+rVV10": [-12.0, -10.4, -9.2], "optB88-vdW": [-11.6, -10.0, -8.8], "RPBE": [-18.6, -15.8, -13.8], "range": [7.0, 5.8, 5.0], "range_without_RPBE": [0.4, 0.4, 0.4]}}}, "in_rev-vdW-DF2": {"apart": {"Si2H6*": "no bond to the slab", "SiH3*": "Si to 1 Si"}, "along_the_path": {"before": {"eV_against_the_top_on_the_structures_mesh": -1.2, "parting_Si1–Si5_Å": 2.35, "bonded": "no bond to the slab"}, "top": {"eV_against_the_top_on_the_structures_mesh": 0.0, "parting_Si1–Si5_Å": 2.61, "bonded": "Si to 1 Si (×2)"}, "after": {"eV_against_the_top_on_the_structures_mesh": -1.19, "parting_Si1–Si5_Å": 3.63, "bonded": "Si to 1 Si (×2)"}}, "at_the_top": {"bonds_to_the_slab_Å": {"Si1–Si(l)": [2.65], "Si5–Si(l)": [2.56]}, "own_bonds_Å": {"Si1–H2": 1.49, "Si1–H3": 1.49, "Si1–H4": 1.51, "Si1–Si5": 2.61, "Si5–H6": 1.5, "Si5–H7": 1.5, "Si5–H8": 1.51}, "bader_charge_e": 0.15, "bader_charges_e": {"Si1": 1.97, "H2": -0.63, "H3": -0.64, "H4": -0.62, "Si5": 1.94, "H6": -0.63, "H7": -0.63, "H8": -0.61}, "work_function_eV": {"the_layer_alone": 4.92, "with_it": 4.4}, "wavenumbers_cm-1": "239i 41 52 61 103 195 248 265 385 453 473 504 784 812 849 885 915 925 1960 2063 2112 2131 2141 2164"}}, "notes": ["Si2H6* is bound differently on the clean face (Si to 2 Ni (×2); H to 1 Ni (×4)), so the two faces' values are of unlike states.", "Si2H6* is taken as it lands from the gas, with no full bond from its Si to the slab. A form with one may be much lower, and may be the one in which it lands on another face.", "In RPBE the reactant lies above the free molecule at this structure, so barriers and rates from that state mean little there."], "doubts": ["Some of these results are doubtful; see the notes after them."], "notes_on_the_results": {"doubts": ["On PET-MAD 20 of 40 starts of Si2H6* on the clean face broke up, so it may split as it lands. Its state is only the lowest that stayed whole.", "SiH3* moves an atom of the slab or the layer by 0.84 Å, so it doesn't simply lie on the face as that was cut."]}, "run_times": ["a search for a fragment's layers with the learned potential PET-MAD (97 atoms): 3,870 s on 16 vCPUs (AMD EPYC).", "anneals by molecular dynamics, and relaxations with a learned potential, and not DFT (86 atoms): 100 s on one shared H100.", "relaxations with a learned potential, and not DFT (86 atoms): 1 s on one shared H100.", "rev-vdW-DF2 relaxation of a slab in our DFT code, 5 runs (86 atoms): 55 to 94 s each on 16 vCPUs (AMD EPYC).", "rev-vdW-DF2 single point on a slab in our DFT code, with a search for lower electronic states, 4 runs (86 to 94 atoms): 45 to 583 s each on 16 vCPUs (AMD EPYC, Intel Xeon).", "a search for a fragment's poses with the learned potential PET-MAD (94 atoms): 346 s on 16 vCPUs (AMD EPYC).", "a search for a step's saddles with the learned potential PET-MAD (94 atoms): 3,077 s on 16 vCPUs (Intel Xeon).", "rev-vdW-DF2 search for a saddle and its ends in our DFT code, with the learned potential PET-MAD choosing the steps (94 atoms): 2,207 s on 16 vCPUs (Intel Xeon).", "r²SCAN+rVV10 single point on a slab in our DFT code, with a search for lower electronic states, 2 runs (86 to 94 atoms): 115 to 275 s each on 16 vCPUs (AMD EPYC, Intel Xeon).", "optB88-vdW single point on a slab in our DFT code, with a search for lower electronic states, 2 runs (86 to 94 atoms): 63 to 66 s each on 16 vCPUs (Intel Xeon).", "RPBE single point on a slab in our DFT code, with a search for lower electronic states, 2 runs (86 to 94 atoms): 38 to 58 s each on 16 vCPUs (AMD EPYC).", "rev-vdW-DF2 force constants of an adsorbate by finite differences in our DFT code, 2 runs (94 atoms): 311 to 425 s each on 16 vCPUs (AMD EPYC, Intel Xeon)."]}